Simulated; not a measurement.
{"formula": "VP2O7", "space_group": "C2/c", "property": "relaxed structure and formation energy", "method": {"name": "r²SCAN+U (U = 1 eV on V)", "program": "dft", "known_error": "On oxides and halides with a U in our tests, it missed measured formation enthalpies by 0.03 eV per atom and volumes by 1% on average. Its competing phases and elements may have used one too. Put on one zero, their energies agreed within 0.13 meV per atom in nine of ten, but about one magnetic run in fifty ended in another state."}, "notes": ["A learned potential took the relaxation's first steps, and DFT finished it. No distortion of lower symmetry was looked for, except any that an order of spins or orbitals brings, so the crystal may be unstable against one.", "The hull is built from a list of measured and predicted phases of these elements, in the same method. Most of those were relaxed by a learned potential and then loosely by DFT, which in a few left the potential's cell as it was.", "The energies of the metals with a U, and of O₂, F₂ and Cl₂, each have a shift that is fitted to measured formation enthalpies.", "A label such as O1 counts that element's sites, in the structure's order.", "The formation energy is relative to V's fitted energy, black P (measured enthalpies start from red P or else from white P, which lies higher) and O₂'s fitted energy.", "A real form can lie above another if it is made at high pressure or temperature. DFT can also misrank two forms, as r²SCAN puts rutile above anatase, and hcp Co above bcc.", "In our tests on six oxides and oxyhalides of Ti or V with one d electron, the gap in r²SCAN with a U was 0.1 to 0.7 eV too narrow in three, but about 0.8 too wide in the three whose measured gaps are only 0.1 to 0.2 eV.", "r²SCAN+U can choose the wrong magnetic order, or give one to a crystal that really has none.", "A U can give moments to a compound with one d electron that really has none, as it does the metal SrVO₃, and VO₂, whose ions really pair."], "caution": "Some of these results are doubtful; see the notes after them.", "structure": {"cell": {"a": 15.099, "b": 4.168, "c": 9.561, "beta": 126.42}, "sites": [["V", "4e", 0, 0.2549, 0.25], ["P", "8f", 0.1707, 0.0047, 0.1514], ["O", "4e", 0, 0.6366, 0.25], ["O", "8f", 0.0884, 0.1685, 0.1635], ["O", "8f", 0.1339, 0.1552, 0.4857], ["O", "8f", 0.2362, 0.2463, 0.8073]], "relaxed_in": "r²SCAN+U (U = 1 eV on V)", "before_relaxation": {"source": "a measured one from the Crystallography Open Database", "space_group": "C2/c", "cell": {"a": 15.14, "b": 4.195, "c": 9.573, "beta": 126.54}, "sites": [["V", "4e", 0, 0.2491, 0.25], ["P", "8f", 0.1713, 0.0035, 0.1532], ["O", "4e", 0, 0.639, 0.25], ["O", "8f", 0.0901, 0.166, 0.1671], ["O", "8f", 0.1329, 0.15, 0.4871], ["O", "8f", 0.2374, 0.25, 0.8068]]}}, "values": {"formation_energy_eV_per_atom": -2.442, "energy_above_hull_meV_per_atom": 20, "band_gap_eV": 2.59, "gap_is_direct": true, "least_direct_gap_eV": 2.59, "density_g_per_cm3": 3.09, "volume_Å3_per_atom": 12.1, "magnetic_order": "antiferromagnetic", "kind_of_order_is_decided_in_this_method": false, "net_moment_μB_per_formula_unit": 0.0, "dimensions_of_bonding": 3, "is_polar": false, "nearest_neighbours_Å": {"P–O": 1.48, "V–O": 1.59}, "neighbours": {"V": "5 O (1 at 1.59 and 4 at 1.98 Å) [VO₅ square pyramid; 1 more O at 2.58 Å]", "P": "4 O (1 at 1.48, 1 at 1.49 and 2 at 1.60 Å)", "O1": "1 V at 1.59 Å", "O2": "1 P at 1.48 Å and 1 V at 1.98 Å (P–O–V 157°)", "O3": "1 P at 1.49 Å and 1 V at 1.98 Å (P–O–V 142°)", "O4": "2 P at 1.60 Å (129° apart)"}, "lowest_mixture_of_other_formulas": [{"formula": "V2P5O16", "space_group": "P2/c", "share_of_atoms": 0.767, "formation_energy_eV_per_atom": -2.464, "structure_is_from": "the Materials Project"}, {"formula": "VO(PO4)", "space_group": "P4/n", "share_of_atoms": 0.233, "formation_energy_eV_per_atom": -2.397, "structure_is_from": "the Materials Project"}], "energy_above_that_mixture_meV_per_atom": 7}, "measured": ["Measured at an unlisted temperature: a = 15.140 Å, b = 4.195 Å, c = 9.573 Å and β = 126.54° (Kristallografiya 39, 145, 1994; COD 1535745). The relaxed volume is 0.9% smaller. In the measured cell, the relaxed fractional coordinates put every atom within 0.04 Å of its measured place.", "The measured magnetic order is antiferromagnetic, at 1.65 K, by ³¹P NMR, on a polycrystal (Kikuchi et al., arXiv:cond-mat/0102365, 2001).", "The measured Néel temperature is 1.93 K, from the ³¹P NMR relaxation rate, on a polycrystal (Kikuchi et al., arXiv:cond-mat/0102365, 2001).", "A real order can be non-collinear, or repeat over a longer distance than any of the few arrangements that are calculated.", "Measured: volume 12.21 Å³/atom (diffraction)."], "notes_on_the_results": {"notes": ["The lowest orders that were compared lie within 1 meV per magnetic atom of each other, so in this method the crystal would order only below about 10 K, if at all, unless other pairs of spins couple more strongly.", "The crystal lies 20 meV per atom above another structure of this formula, one from Alexandria in space group P-1. That structure has a formation energy of −2.462 eV per atom and 12.6 Å³ per atom, and is listed with 20 atoms in its primitive cell. On its own mesh of k-points, that structure's gap is 1.0 eV in r²SCAN+U (a full calculation may find another magnetic order, and a gap that differs by about 1 eV). The Materials Project or the COD lists a sample in that space group.", "The relaxed crystal is itself among the listed phases, one from the Materials Project, and the Materials Project or the COD lists a sample in its space group.", "The magnetic order is undecided, since the lowest states are too close to rank with confidence.", "The gap depends on the order: in r²SCAN+U and on the same k-points, another state, with a net moment of 1.0 μB per formula unit, has a gap that is 0.15 eV narrower.", "Occupations of the d shells' natural orbitals, out of 1 for each spin, with U = 1 eV on V: V, majority 0.99, 0.36, 0.31, 0.30, 0.20 and minority 0.31, 0.23 × 2, 0.19, 0.07.", "The electrons with a U may settle in several states, and this is the lowest that a search found in this cell.", "The band gap is direct, at the zone-boundary point k = (1, 0, −0.5). Here k is in the reciprocal axes of the conventional cell."]}, "run_times": {"relaxation_and_ground_state": ["r²SCAN+U single point, 10 runs (20 atoms): from 6 s (40 k-points, light settings) to 16 s (40 k-points, spin-polarised, light settings) on 4 vCPUs (AMD EPYC), summing to 2.0 min.", "r²SCAN+U single point, 9 runs (spin-polarised): from 6 s (40 atoms, 20 k-points, light settings) to 21 s (20 atoms, 160 k-points) on 16 vCPUs (AMD EPYC), summing to 1.7 min.", "r²SCAN+U search for the lowest filling of the orbitals, 2 runs (20 atoms, 16 k-points, spin-polarised, light settings): 14 to 29 s each on 4 vCPUs (AMD EPYC).", "r²SCAN+U relaxation (20 atoms, 40 k-points, spin-polarised, 8 steps): 14 s on 16 vCPUs (AMD EPYC).", "r²SCAN+U single point with band energies, 3 runs (20 atoms, 160 k-points, spin-polarised): from 23 s (bands at 23 k-points) to 33 s (bands at 89 k-points) on 16 vCPUs (AMD EPYC), summing to 80 s.", "Together these used 64 vCPU-minutes."]}}